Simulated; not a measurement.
{"series": "The residual resistivity of metals with Cl on sites of the host, about 12 for each 100 of all the crystal's sites", "what_changes": "the host", "about": "These values are gathered from the members' own records, and the series may have further members that aren't given here. A pair of members is compared in the methods that have both. The methods disagree on it if two put it in opposite orders, each by more than any stated margin, and it's otherwise too close to tell if one is within that margin. Signs are counted likewise. A percentage is null where the mean size is within the margin. Agreement between methods doesn't show that they're right.", "quantities": [{"quantity": "the residual resistivity, in µΩ·cm", "methods_and_checks": ["The Kubo–Greenwood formula on plane-wave DFT in VASP, with our own extrapolation from an added scattering rate η to none, in three random supercells of about 200 sites, with their atoms at rest after relaxations by a learned potential and then PBEsol. The cells' scatter leaves a value unsure by several per cent or more, in all the methods alike, so close members' order is unsure. We didn't calculate whether a crystal would hold so much disorder. We compared about 680 of our results with about 3 defects for each 100 sites, in PBEsol, with the dilute limit by another method and program, which they needn't match exactly. In hosts with ample carriers, about 530 defects with no spin gave a median of 0.99 times that limit, with four fifths between 0.78 and 1.22 times, and all between 0.3 and 2.5. Another 70 weak scatterers, whose limit is under 5 µΩ·cm, gave 0.8 to 2.3 times, and 34 that were run with spin 0.2 to 1.9. In semimetals and other hosts with few carriers, 46 gave 0.1 to 3.3 times. That leaves out the cases that we call unresolved and ten whose guests lay in another place, and no larger amount was compared. The functionals share these errors, so their spread is no bound on them. This method narrowly passed its lab check on crystals. r²SCAN (or PBEsol, for three with moments) was off by a factor of 1.32 on average, where our limit for passing is 1.35, against the measured residual resistivities of 21 crystals with 2 to 26% of vacancies or solutes. It gave 0.6 to 1.3 times the measured value, but 3.5 times for one nitride whose perfect crystal is unstable. It put in the right order all ten pairs that differ only in amount, and whose measured values differ by over 20%. None had interstitials or exchanged atoms, and none was of NiAl, TiN, Ru, Mo, Rh or Ir."], "members": [{"member": "Cu (fcc), with 12.0 for each 100 of all its sites", "note": "In the relaxation up to 62% of a cell's atoms on sites moved by over 0.6 Å, so the lattice has partly rebuilt itself, and the name says only how it began. A cell changed its shape by 13%, which a film's surroundings might not allow.", "r²SCAN": 111.0, "PBEsol": 107.0, "LDA": 106.0}, {"member": "Mo (bcc), with 12.0 for each 100 of all its sites", "note": "In the relaxation up to 17 of a cell's atoms on sites moved by over 0.6 Å, so many of its defects may have changed their form, and the name says only how they began.", "r²SCAN": 92.7, "PBEsol": 88.1, "LDA": 86.7}, {"member": "W (bcc), with 12.0 for each 100 of all its sites", "note": "Spin–orbit coupling, which these values lack, raised the resistivity of a lone defect of their sort by 37% in our other runs. In the relaxation up to 10% of a cell's atoms on sites moved by over 0.6 Å, so the lattice has partly rebuilt itself, and the name says only how it began.", "r²SCAN": 127.0, "PBEsol": 119.0, "LDA": 115.0}], "agreement": {"margin": 2.0, "all methods": {"on_each_member's_sign": {"agree": 3, "disagree": 0}, "on_each_pair's_order": {"agree": 3, "disagree": 0}}, "PBEsol against r²SCAN": {"on_each_member's_sign": {"agree": 3, "disagree": 0}, "on_each_pair's_order": {"agree": 3, "disagree": 0}, "mean_difference": -5.53, "mean_absolute_difference_as_percent_of_the_mean_size": 5.0, "mean_absolute_difference_in_changes_between_members_as_percent_of_their_mean_size": 11.7}, "LDA against r²SCAN": {"on_each_member's_sign": {"agree": 3, "disagree": 0}, "on_each_pair's_order": {"agree": 3, "disagree": 0}, "mean_difference": -7.67, "mean_absolute_difference_as_percent_of_the_mean_size": 7.0, "mean_absolute_difference_in_changes_between_members_as_percent_of_their_mean_size": 20.4}}}]}